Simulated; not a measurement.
{"reaction": "Sc(SiH3)Cl2 → ScCl2 + SiH3", "what": "Loss of SiH3 from dichloro(silyl)scandium as a radical, in the gas", "ligands": {"SiH3": "silyl"}, "about": "Each species is calculated as one uncharged molecule in vacuum, in its lowest form found, whatever its form in a real solid, liquid or vapour. Molecules are chosen to fill series, and some have never been made.", "series": ["Loss of SiH3 from M(SiH3)Cl2 as a radical, in the gas", "Loss of X from ScCl2X as a radical, in the gas", "Loss of SiH3 from Sc(SiH3)Z2 as a radical, in the gas"], "method": {"program": "Our DFT code, in Gaussian basis sets, with all electrons and scalar relativity (X2C).", "structures": "Shapes, conformers and spins were searched with the learned potential OrbMol-v2. The lowest few of each spin were then relaxed in PBE0-D3(BJ), which also gave the harmonic vibrations. That used x2c-TZVPPall on C and H, and the energies' basis on other atoms.", "energies": "Single points on those structures, each with a search for lower electronic states, in x2c-TZVPPall (quadruple zeta from K on) with added diffuse functions, and with no counterpoise correction. Open shells are unrestricted, and so is a singlet where that lowers it. Each species has the spin that is lowest in ωB97M-V, which is the main method. ωB97M(2) is a double hybrid. Its second-order term can fail badly for a partly filled d shell, above all in the first row.", "CCSD(T)": "On restricted Hartree–Fock orbitals, in x2c-TZVPPall, plus MP2's change on going to x2c-QZVPPall with added diffuse functions. Hf to Hg instead have cc-pwCVTZ-PP and cc-pwCVQZ-PP, with core potentials. The valence is correlated, with any shells just under it, and the rest is frozen. It isn't extrapolated to a complete basis.", "ωB97M-V in PySCF": "A repeat in a second code, PySCF, on the same structures, in def2-TZVPPD, which has core potentials beyond Kr and otherwise no relativity.", "thermal_terms": "An ideal gas at 1 bar, of rigid rotors with PBE0-D3(BJ)'s unscaled harmonic vibrations. The entropy of modes under about 100 cm⁻¹ is damped by Grimme's formula. Only one conformer counts, so entropies and free energies of floppy molecules are rough. All the methods share these terms, and the spin–orbit shift.", "charges_and_bond_orders": "Intrinsic charges and spin populations come from our DFT code's own form of intrinsic atomic orbitals, and bond orders are Wiberg–Mayer indices in similar orbitals.", "spin_orbit_coupling": "Only degenerate radicals' first-order lowering is counted, from their PBE0 orbitals, or for a free atom from our DFT code's built-in PBE atom."}, "check_against_measurements": "This reaction counts as unchecked, as the check had too few cases like it. On 30 measured transition metals' bond enthalpies (nearly all to F, Cl or methyl, and none of them to Zr or Hf), ωB97M-V is off by a mean of 18 kJ/mol (4.8%), and passes the marks that were set beforehand.", "check_of_the_search": "Of 139 random reactions that were searched again, with 2.5 times the effort and other random starts, 0 of 263 species and 2 of 32 saddles came out over 4 kJ/mol lower. The largest fall in a barrier was 41 kJ/mol (13%). The reaction enthalpies moved by a mean of 0.1 kJ/mol (0.04%). That leaves out 1 whose repeat hadn't ended.", "products_less_reactants": {"enthalpy_at_298_K_kJ_per_mol": {"ωB97M-V": 223.7, "PBE0-D3(BJ)": 222.9, "r²SCAN-D4": 215.9, "ωB97M(2)": 225.5, "CCSD(T)": 234.6, "ωB97M-V in PySCF": 220.9}, "agreement": "The 6 values agree on its sign. They span 19 kJ/mol, or 8% of ωB97M-V's.", "its_parts_kJ_per_mol": {"ωB97M-V electronic energy": 229.8, "spin–orbit shift": 0.0, "PBE0-D3(BJ) zero-point energy": -6.4, "heating to 298 K": 0.3}, "PBE0-D3(BJ)_entropy_at_298_K_J_per_mol_K": 139, "ωB97M-V_Gibbs_energy_at_1_bar_kJ_per_mol": {"298 K": 182, "500 K": 152, "700 K": 123}, "D3(BJ)_dispersion's_part_of_PBE0's_value_kJ_per_mol": 7.1}, "the_broken_bond_in_PBE0-D3(BJ)": {"ligand": "SiH3", "distances_Å": {"Sc–Si": 2.713}, "bond_order": 0.82, "relaxed_force_constant_N_per_m": 98, "ligand's_intrinsic_charge_e": -0.4, "ligand's_Bader_charge_e": -0.53, "electronic_energy_to_part_the_unrelaxed_fragments_kJ_per_mol": 234, "their_relaxation_afterwards_kJ_per_mol": {"the rest": -1, "the ligand": -5}}, "ceilings_on_the_rate": {"method": "A rough ceiling, as no path was searched: the equilibrium constant, times the rate at which the two products would rejoin if every collision of hard spheres 5 Å across did so, and at most kT/h. A barrier to rejoining, a change of spin or the need to line up makes the real rate lower, perhaps by powers of ten. It's the forward rate alone, in the high-pressure limit, so a small molecule at a reactor's pressure can be far slower, and a surface far faster. The rates aren't checked against measurements, and an error of 10 kJ/mol changes one 8-fold at 300 °C. The methods share their entropies, whose error can be tenfold too, and isn't in the spread.", "200 °C": {"log10_of_the_rate_per_s": {"ωB97M-V": -7.4, "PBE0-D3(BJ)": -7.3, "r²SCAN-D4": -6.5, "ωB97M(2)": -7.6, "CCSD(T)": -8.6}, "spread_across_methods_in_powers_of_ten": 2.1, "in_ωB97M-V": {"set_by": "the products' parting", "ΔH_kJ_per_mol": 221, "log10_of_the_prefactor_of_exp(−ΔH/RT)_per_s": 17.1}}, "300 °C": {"log10_of_the_rate_per_s": {"ωB97M-V": -3.0, "PBE0-D3(BJ)": -3.0, "r²SCAN-D4": -2.3, "ωB97M(2)": -3.2, "CCSD(T)": -4.0}, "spread_across_methods_in_powers_of_ten": 1.7, "in_ωB97M-V": {"set_by": "the products' parting", "ΔH_kJ_per_mol": 220, "log10_of_the_prefactor_of_exp(−ΔH/RT)_per_s": 17.0}}, "400 °C": {"log10_of_the_rate_per_s": {"ωB97M-V": 0.0, "PBE0-D3(BJ)": 0.0, "r²SCAN-D4": 0.6, "ωB97M(2)": -0.2, "CCSD(T)": -0.9}, "spread_across_methods_in_powers_of_ten": 1.5, "in_ωB97M-V": {"set_by": "the products' parting", "ΔH_kJ_per_mol": 218, "log10_of_the_prefactor_of_exp(−ΔH/RT)_per_s": 16.9}}}, "species": [{"species": "Sc(SiH3)Cl2", "name": "dichloro(silyl)scandium", "formula": "H3Cl2ScSi", "spin": "singlet", "starts_relaxed": {"by the learned potential": 24, "by DFT, until clearly higher": 3}, "in_PBE0-D3(BJ)": {"bonds_to_the_centre": [{"ligand": "SiH3", "count": 1, "distances_Å": {"Sc–Si": 2.713}, "bond_order": 0.82, "relaxed_force_constant_N_per_m": 98, "ligand's_intrinsic_charge_e": -0.4}, {"ligand": "Cl", "count": 2, "distances_Å": {"Sc–Cl": 2.269}, "bond_order": 0.94, "relaxed_force_constant_N_per_m": 216, "ligand's_intrinsic_charge_e": -0.44}], "angles_degrees": {"Cl–Sc–Cl": [128], "Cl–Sc–Si": [116]}, "centre's_charge_e": {"intrinsic": 1.28, "Bader": 1.89}, "dipole_moment_D": 0.67, "highest_filled_level_eV": -7.23, "orbital_gap_eV": 4.11, "zero_point_energy_kJ_per_mol": 67.0, "entropy_at_298_K_J_per_mol_K": 379, "strongest_harmonic_infrared_bands_[cm⁻¹,km/mol]": [[407, 86], [493, 165], [836, 266], [932, 74], [2173, 179]], "atoms_Å": "Sc 0.000 0.000 0.000; Si -2.120 0.617 1.576; H -1.667 1.025 2.943; H -2.941 1.754 1.060; H -3.058 -0.528 1.780; Cl 0.903 1.720 -1.173; Cl 0.725 -2.147 0.119"}}, {"species": "ScCl2", "name": "scandium dichloride", "formula": "Cl2Sc", "spin": "doublet", "⟨S²⟩_in_ωB97M-V": 0.751, "starts_relaxed": {"by the learned potential": 8, "by DFT, until clearly higher": 3}, "in_PBE0-D3(BJ)": {"bonds_to_the_centre": [{"ligand": "Cl", "count": 2, "distances_Å": {"Sc–Cl": 2.284}, "bond_order": 0.89, "relaxed_force_constant_N_per_m": 189, "ligand's_intrinsic_charge_e": -0.49}], "angles_degrees": {"Cl–Sc–Cl": [135]}, "centre's_charge_e": {"intrinsic": 0.98, "Bader": 1.46}, "centre's_intrinsic_spin_population": 1.03, "dipole_moment_D": 3.52, "highest_filled_level_eV": -5.46, "orbital_gap_eV": 2.85, "zero_point_energy_kJ_per_mol": 5.2, "entropy_at_298_K_J_per_mol_K": 300, "strongest_harmonic_infrared_bands_[cm⁻¹,km/mol]": [[350, 75], [462, 177]], "atoms_Å": "Sc 0.000 0.000 0.000; Cl 2.242 -0.283 -0.335; Cl -1.872 -0.150 -1.300"}}, {"species": "SiH3", "name": "silyl radical", "formula": "H3Si", "smiles": "[SiH3]", "spin": "doublet", "⟨S²⟩_in_ωB97M-V": 0.751}], "run_times": ["search over shapes, conformers and spins, with the learned potential OrbMol-v2, 3 runs (3 to 7 atoms): 11 to 31 s each on 4 vCPUs (AMD EPYC).", "PBE0-D3(BJ) relaxations and vibrations, in our DFT code, 3 runs (3 to 7 atoms): 9 to 293 s each on 4 vCPUs (AMD EPYC).", "single points in four functionals, with PBE0's charges and bond orders, in our DFT code, 3 runs (3 to 7 atoms): 11 to 142 s each on 4 vCPUs (AMD EPYC).", "CCSD(T) in a triple-zeta basis, and MP2 in a quadruple-zeta one, in our DFT code (7 atoms): 31 s on 8 vCPUs (AMD EPYC).", "CCSD(T) in a triple-zeta basis, and MP2 in a quadruple-zeta one, in our DFT code, 2 runs (3 to 4 atoms): 4 to 61 s each on 4 vCPUs (AMD EPYC).", "PBE0-D3(BJ) single points of the two unrelaxed fragments, in our DFT code (3 atoms): 14 s on 4 vCPUs (AMD EPYC)."]}